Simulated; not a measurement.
{"formula": "LaZn2", "space_group": "P6/mmm", "property": "magnetic moments under pressure", "method": {"name": "r²SCAN, from cells of slightly less and more volume with the shape and atoms relaxed, at 0 K", "program": "dft", "known_error": "In our tests of r²SCAN on three strongly magnetic metals, the net moment's fall with pressure was within 12% of the measured one in two of them, but three times too small in YFe₂, and in 29 crystals whose d ln m/d ln V was 1 or more, another meta-GGA found no magnetic order in half, and typically differed by a factor of two in the rest."}, "caution": "The crystal's structure or ground state is in some doubt; see the notes after the results.", "structure": {"cell": {"a": 4.591, "c": 3.757}, "sites": [["La", "1a", 0, 0, 0], ["Zn", "2d", "1/3", "2/3", 0.5]], "relaxed_in": "r²SCAN", "starting_structure": "a calculated one from the Alexandria database"}, "values": {"log_moment_slope_with_log_volume": 7.39, "hydrostatic_bulk_modulus_GPa": 46.6}, "ground_state": {"method": "r²SCAN", "program": "dft", "energy_above_hull_meV_per_atom": 28, "magnetic_order": "ferromagnetic"}, "notes_on_the_results": {"notes": ["With 2% less and more volume (steps of 0.02 in ln V), and the shape and atoms relaxed, in the same magnetic order, the pressure changes by +0.98 and −0.88 GPa, which is a bulk modulus of 46.6 GPa. Each 1% of volume changes a by 0.07% and c by 0.87%.", "The integral of the spin density's size, which is 0.14 μB per atom, changes by −12.15% when squeezed and by +17.42% when stretched, so d ln m/d ln V is 7.39. The net moment changes by −0.059 and +0.080 μB per formula unit.", "The remaining notes are on the crystal's structure and ground state.", "The crystal lies 28 meV per atom above another structure of this formula, one from the Materials Project in space group Imma.", "DFT often gives a metal weak moments that the real one lacks, so this one's may not be real."]}, "run_times": {"this_property": ["r²SCAN relaxation in a fixed cell, 7 runs (3 atoms, 4,050 k-points, spin-polarised, 1 step): 12 to 20 s each on 16 vCPUs (Intel Xeon), summing to 1.9 min."]}}